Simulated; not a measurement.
{"formula": "TlCdBr3", "space_group": "Pnma", "property": "surface energy and band edges", "of": {"face": "(1 0 1)", "termination": "Br, with Tl at 0.91 Å beneath it as cut"}, "method": {"name": "r²SCAN+rVV10 on a slab, with HSE06 for the band edges that are marked so", "program": "dft", "known_error": "In our tests on ten faces, ionisation energies were on average 0.4 eV off in HSE06 and 0.8 in r²SCAN, and up to 1.1 and 1.7 too low (MgO), and seven faces' affinities 0.3 and 0.4 eV off on average, and up to 0.9 and 1.2; the surface energy is untested."}, "notes": ["The cut isn't flat, but goes round some atoms.", "The slab is bare and stoichiometric. A learned potential (PET-OMat) chose its cut and starting positions, from which r²SCAN+rVV10 relaxed it, with its middle held. A reconstruction may have been missed.", "The remaining notes are on the crystal's structure and ground state.", "Without spin–orbit coupling, the gap in r²SCAN+rVV10 of a halide of Tl or Pb is typically about 10% too narrow.", "With spin–orbit coupling a gap in r²SCAN+rVV10 is usually too narrow, so it needn't be nearer the real one than the gap without."], "structure": {"cell": {"a": 9.331, "b": 4.115, "c": 15.331}, "sites": [["Tl", "4c", 0.0666, 0.25, 0.1758], ["Cd", "4c", 0.3333, 0.25, 0.9431], ["Br", "4c", 0.2093, 0.25, 0.7856], ["Br", "4c", 0.3361, 0.25, 0.5067], ["Br", "4c", 0.4744, 0.25, 0.1056]], "relaxed_in": "r²SCAN+rVV10", "starting_structure": "a measured one from the Crystallography Open Database", "slab": {"atoms": 60, "thickness_A": 23.9, "surface_cell": {"a": 4.12, "b": 17.95, "gamma": 90.0}}}, "values": {"surface_energy_J_per_m2": 0.24, "ionisation_energy_eV": 6.63, "electron_affinity_eV": 3.51, "ionisation_energy_hse06_eV": 6.88, "electron_affinity_hse06_eV": 3.29, "gap_at_face_eV": 3.12, "tensile_surface_stress_averaged_over_directions_N_per_m": 0.2, "outer_atoms_move_out_from_slab_middle_A": {"Br": -0.05}}, "ground_state": {"method": "r²SCAN+rVV10", "program": "dft", "energy_above_hull_meV_per_atom": 0, "magnetic_order": "none"}, "notes_on_the_results": {"notes": ["The cut breaks 13.5 Tl–Br (3.35 to 3.53 Å) bonds per nm², besides 2.7 Tl–Br (3.95 Å) contacts, for the two new faces together.", "The values leave out spin–orbit coupling, which takes the crystal's gap from 3.12 to 2.84 eV, and can move both band edges.", "Another cut of this face gives 0.35 J/m²."]}, "run_times": {"this_property": ["The learned potential PET-OMat, first guess at the structure, which DFT may not use (20 atoms): 9 s on 4 vCPUs (Intel Xeon).", "The learned potential PET-OMat, screening and relaxations of candidate slabs, 3 runs (at most 128 atoms): from 58 s (1 face) to 8.1 min (14 faces) on 16 vCPUs, summing to 11 min.", "r²SCAN+rVV10 relaxation in a fixed cell, 8 runs (cell with vacuum): from 12 s (20 atoms, 8 k-points, 5 steps) to 53 s (60 atoms, 4 k-points, 7 steps) on 16 vCPUs, summing to 4.4 min.", "r²SCAN+rVV10 single point, 5 runs (20 atoms): from 20 s (25 k-points) to 43 s (15 k-points, cell with vacuum) on 4 vCPUs (Intel Xeon), summing to 2.4 min.", "r²SCAN+rVV10 single point, 10 runs (cell with vacuum): from 7 s (40 atoms, 3 k-points) to 2.2 min (60 atoms, 10 k-points) on 16 vCPUs, summing to 5.0 min.", "r²SCAN+rVV10 single point with band energies, 4 runs (cell with vacuum): from 31 s (40 atoms, 15 k-points, bands at 21 k-points) to 98 s (60 atoms, 10 k-points, bands at 21 k-points) on 16 vCPUs (AMD EPYC), summing to 4.2 min.", "r²SCAN+rVV10 single point with band energies, 2 runs (20 atoms, bands at 1 k-point): 16 s (12 k-points) and 18 s (20 k-points) on 4 vCPUs (Intel Xeon).", "HSE06 single point with band energies (20 atoms, 12 k-points, bands at 3 k-points): 33 s on 32 vCPUs (Intel Xeon).", "HSE06 single point, 4 runs (cell with vacuum): from 22 s (20 atoms, 6 k-points) to 92 s (40 atoms, 3 k-points) on 16 vCPUs, summing to 3.6 min.", "Together these used 8.0 vCPU-hours.", "These runs were for 4 cuts of its faces together."]}}